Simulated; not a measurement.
{"formula": "BaPd2Sb", "space_group": "Pmmn", "property": "Mössbauer parameters", "of": {"nucleus": "121Sb"}, "method": {"name": "r²SCAN+rVV10", "program": "dft", "known_error": "In our tests its isomer shifts missed 16 measured ones by 0.5 mm/s on average, and its quadrupole couplings missed 83 measured ones of various elements, three of them Sb's, by 10% in the median."}, "notes": ["The parameters are for atoms at rest. Velocities are for the γ ray of 37.13 keV. The coupling is eQVzz, for the ground level's tabulated quadrupole moment Q of −543 mb (Stone, IAEA, INDC(NDS)-0833, 2021).", "The isomer shift is against InSb, from the density at the nucleus by a straight line that is fitted to the measured shifts of 16 sites. In our tests that line put InSb itself at +0.47 mm/s, and not at zero. How well it ranks similar crystals hasn't been tested.", "Spin–orbit coupling is left out, which can move the gradients at and beside Sb. In our tests it moved some heavy elements' by next to nothing, and Bi's in Bi₂Se₃ by over half."], "values": {"sites": {"Sb": {"isomer_shift_mm_per_s": 2.02, "quadrupole_coupling_mm_per_s": 4.54, "Vzz_1e21_V_per_m2": -10.3, "asymmetry": 0.27, "Vzz_axis": "along c"}}}, "structure": {"origin_choice": 2, "cell": {"a": 4.726, "b": 7.204, "c": 5.933}, "sites": [["Ba", "2a", 0.25, 0.25, 0.1337], ["Pd", "4e", 0.25, 0.057, 0.6092], ["Sb", "2b", 0.25, 0.75, 0.3501]], "relaxed_in": "r²SCAN+rVV10", "starting_structure": "a guess, made by putting other elements into another crystal's structure, and relaxing or resizing it with learned potentials"}, "ground_state": {"method": "r²SCAN+rVV10", "program": "dft", "energy_above_hull_meV_per_atom": 11, "magnetic_order": "none"}, "notes_on_the_results": {"notes": ["By Löwdin's projections, Sb's valence shell holds 1.49 s and 3.64 p electrons, of which the p orbital along the axis of Vzz holds 1.31 electrons, and the two across it 1.17 each on average. These counts move charge from anions to cations, so they compare only between sites with like neighbours, and to about 0.03 electron. In our tests an imbalance of under 0.2 electron followed the gradient poorly. In a few test crystals an s electron was worth about −19 mm/s of shift, and a p electron +1."]}, "run_times": {"this_property": ["r²SCAN+rVV10 single point with electric field gradients, 2 runs (8 atoms): 15 s (980 k-points) and 23 s (1,920 k-points) on 16 vCPUs (AMD EPYC).", "r²SCAN+rVV10 single point (8 atoms, 420 k-points): 35 s on 4 vCPUs (AMD EPYC).", "Together these used 12 vCPU-minutes."]}}